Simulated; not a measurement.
{"material": "CaTiO₃/PbTi₀.₅Ge₀.₅O₃ on PbTi₀.₅Ge₀.₅O₃(001)", "family": "junctions of perovskite oxides", "design": {"substrate": "PbTi0.5Ge0.5O3", "face": "001", "first": "CaTiO3", "second": "PbTi0.5Ge0.5O3"}, "junction": "CaTiO₃/PbTi₀.₅Ge₀.₅O₃ on PbTi₀.₅Ge₀.₅O₃(001)", "structure": "perovskite", "substrate": "PbTi₀.₅Ge₀.₅O₃", "face": "(001)", "method": {"program": "dft", "version": "0.2.0 for most permittivities and relaxations of superlattices", "settings": "PAW at 520 eV. Each layer is relaxed in r²SCAN as a strained bulk crystal. Its band edges are those of a dielectric-dependent hybrid, which is PBE0 with its share of exact exchange set once to the inverse of the layer's electronic permittivity in r²SCAN. r²SCAN adds the shifts from a finer k-mesh and from spin–orbit coupling. The potentials at the atoms of an r²SCAN superlattice line up the two layers, whose middles are held while the interfaces relax, and the barriers are the mean of its two interfaces'."}, "check_against_measurements": {"summary": "The barrier for holes was compared with five measured junctions (Schafranek et al., 2011; Treske et al., 2015; Baniecki et al., 2017; Kim et al., 2019; Hoffmann et al., 2026), which are too few for a verdict. Two of the five are photoemission values that their authors think 0.3 and 0.4 eV too small, and two more junctions were left out since laboratories disagree. Its mean error was 0.58 eV in a value, more than the measured values' mean size of 0.34 eV, and 0.43 eV in a change between two junctions, which beats predicting no change (0.73 eV) only through one of the five. Two barriers calculated as 1.1 eV were measured as 0.16 and 0.30 eV, and one calculated as −0.54 eV as 0.15 eV. HSE06, which hadn't been chosen beforehand, did better on the same five, with 0.37 eV in a value and 0.16 eV in a change. The barrier for electrons did worse than predicting no change, with a mean error of 1.2 eV on six junctions, whose values were derived from valence offsets and gaps, or from tunnelling fits that their authors call underestimates (Kim et al., 2017 and 2019; Cho et al., 2021). Alloys and the gaps are unchecked.", "properties": {"barrier for holes": {"bar": "missed, with too few cases, an error in a change of 0.43 eV, against a bar of 0.35 and 0.73 for predicting no change, and an error in a value of 0.58 eV, against a bar of 0.17", "least_change_taken_as_resolved": "0.75 eV"}}, "failed": {"barrier for electrons": "an error in a change of 0.83 eV, against a bar of 0.13 and 0.27 for predicting no change"}}, "warnings": "An alloy is one small ordered cell, the interfaces are undoped, and the atoms don't vibrate. Whether a layer could be grown, or would relax its strain, separate or take another structure, is untested. Each bulk layer keeps a centre of inversion, so a ferroelectric is calculated unpolarised. The superlattice's free planes can polarise. In five junctions with a titanate, barring their moves in the plane changed the r²SCAN line-up by up to 0.05 eV. Relaxed in the DFT code's r²SCAN, eleven alloys' lattice constants lay from 0.1% below to 0.8% above the interpolated ones, so an alloy's strains can be out by that much. Two B cations in equal amounts are in rock-salt order, whose gap may be far from a random alloy's. The layers share an AO plane at one interface and a BO₂ plane at the other, and the barriers are the mean of the two. Those planes leave no charge even where the cations' valences differ, so any electron gas is left out.", "definitions": "The barrier for electrons is the second layer's conduction edge less the first's, and that for holes is the first's valence edge less the second's. Of the four methods, the last is the result, and the only one that the check against measurements speaks of. The substrate only sets the lattice in the plane. Strain is positive under tension, against a lattice that in an alloy is interpolated linearly between calculated ones.", "barriers_from_the_first_layer_into_the_second_eV": {"r²SCAN": {"electrons": 0.458, "holes": -0.667}, "HSE06": {"electrons": 0.504, "holes": -0.893}, "dielectric-dependent hybrid": {"electrons": 0.439, "holes": -0.92}, "that hybrid with spin–orbit coupling": {"electrons": 0.383, "holes": -0.907}}, "calculated_alignment": "staggered (type II)", "layers": [{"material": "CaTiO₃", "is_an_ordered_model_of_an_alloy": false, "strains_along_the_cell_vectors_in_the_plane_percent": [1.8, 1.8], "principal_strains_in_the_plane_percent": [1.8, 1.8], "strain_along_the_growth_percent": -1.19, "mean_bonds_A": {"Ti–O": 1.971}, "mean_B_O_B_angles_degrees": {"in the plane": 156.1, "across the plane": 153.4}, "electronic_permittivity_r2scan": 5.67, "share_of_exact_exchange": 0.176, "orbitals_of_the_edges_r2scan": {"valence": {"O 2p": 0.993}, "conduction": {"O 2p": 0.023, "Ti 3d": 0.976}}, "gap_eV": {"r²SCAN": 2.722, "HSE06": 3.825, "dielectric-dependent hybrid": 3.871, "that hybrid with spin–orbit coupling": 3.861}, "structure_before_relaxing_A": {"symbols": ["O", "O", "O", "O", "O", "O", "O", "O", "O", "O", "O", "O", "Ti", "Ti", "Ti", "Ti", "Ca", "Ca", "Ca", "Ca"], "cell": [[5.498, 0.0, 0.0], [0.0, 5.498, 0.0], [0.0, 0.0, 7.556859]], "positions": [[1.23705, 1.51195, -0.188926], [3.98605, 1.23705, 0.188926], [1.51195, 4.26095, -0.188926], [4.26095, 3.98605, 0.188926], [0.274894, 0.0, 1.889215], [2.474106, 2.749, 1.889215], [1.23705, 1.51195, 3.967355], [3.98605, 1.23705, 3.589504], [1.51195, 4.26095, 3.967355], [4.26095, 3.98605, 3.589504], [-0.274894, 0.0, 5.667644], [3.023894, 2.749, 5.667644], [0.0, 0.0, 0.0], [2.749, 2.749, 0.0], [0.0, 0.0, 3.77843], [2.749, 2.749, 3.77843], [2.749, 0.0, 1.889215], [0.0, 2.749, 1.889215], [2.749, 0.0, 5.667644], [0.0, 2.749, 5.667644]]}, "structure_after_relaxing_A": {"symbols": ["O", "O", "O", "O", "O", "O", "O", "O", "O", "O", "O", "O", "Ti", "Ti", "Ti", "Ti", "Ca", "Ca", "Ca", "Ca"], "cell": [[5.498, 0.0, 0.0], [0.0, 5.498, 0.0], [0.0, 0.0, 7.546858]], "positions": [[1.184213, 1.566658, 7.2368], [3.933213, 1.182342, 0.310058], [1.564787, 4.315658, 7.2368], [4.313787, 3.931342, 0.310058], [0.433696, 0.103298, 1.886715], [2.315304, 2.852298, 1.886715], [1.184213, 1.566658, 4.083487], [3.933213, 1.182342, 3.463371], [1.564787, 4.315658, 4.083487], [4.313787, 3.931342, 3.463371], [5.064304, -0.103298, 5.660144], [3.182696, 2.645702, 5.660144], [0.0, 0.0, 0.0], [2.749, 2.749, 0.0], [0.0, 0.0, 3.773429], [2.749, 2.749, 3.773429], [2.789923, -0.209681, 1.886715], [-0.040923, 2.539319, 1.886715], [2.708077, 0.209681, 5.660144], [0.040923, 2.958681, 5.660144]]}}, {"material": "PbTi₀.₅Ge₀.₅O₃", "is_an_ordered_model_of_an_alloy": true, "strains_along_the_cell_vectors_in_the_plane_percent": [0.0, 0.0], "principal_strains_in_the_plane_percent": [-0.0, -0.0], "strain_along_the_growth_percent": -0.14, "mean_bonds_A": {"Ti–O": 1.974, "Ge–O": 1.911}, "mean_B_O_B_angles_degrees": {"in the plane": 179.9, "across the plane": 179.9}, "electronic_permittivity_r2scan": 6.58, "share_of_exact_exchange": 0.152, "orbitals_of_the_edges_r2scan": {"valence": {"O 2p": 0.702, "Pb 6s": 0.295}, "conduction": {"O 2p": 0.057, "Ti 3d": 0.887, "Pb 6p": 0.055}}, "gap_eV": {"r²SCAN": 2.513, "HSE06": 3.437, "dielectric-dependent hybrid": 3.39, "that hybrid with spin–orbit coupling": 3.337}, "structure_before_relaxing_A": {"symbols": ["O", "O", "O", "O", "O", "O", "O", "O", "O", "O", "O", "O", "Ti", "Ge", "Ge", "Ti", "Pb", "Pb", "Pb", "Pb"], "cell": [[5.498, 0.0, 0.0], [0.0, 5.498, 0.0], [0.0, 0.0, 7.775]], "positions": [[1.23705, 1.51195, -0.194384], [3.98605, 1.23705, 0.194384], [1.51195, 4.26095, -0.194384], [4.26095, 3.98605, 0.194384], [0.274888, 0.0, 1.94375], [2.474112, 2.749, 1.94375], [1.23705, 1.51195, 4.081884], [3.98605, 1.23705, 3.693116], [1.51195, 4.26095, 4.081884], [4.26095, 3.98605, 3.693116], [-0.274888, 0.0, 5.83125], [3.023888, 2.749, 5.83125], [0.0, 0.0, 0.0], [2.749, 2.749, 0.0], [0.0, 0.0, 3.8875], [2.749, 2.749, 3.8875], [2.749, 0.0, 1.94375], [0.0, 2.749, 1.94375], [2.749, 0.0, 5.83125], [0.0, 2.749, 5.83125]]}, "structure_after_relaxing_A": {"symbols": ["O", "O", "O", "O", "O", "O", "O", "O", "O", "O", "O", "O", "Ti", "Ge", "Ge", "Ti", "Pb", "Pb", "Pb", "Pb"], "cell": [[5.498, 0.0, 0.0], [0.0, 5.498, 0.0], [-0.000269, 0.0, 7.764189]], "positions": [[1.396571, 1.396704, 7.76278], [4.101354, 1.396872, 0.001399], [1.396377, 4.101128, 7.76279], [4.10116, 4.101296, 0.001408], [0.001876, -1.1e-05, 1.972624], [2.746989, 2.748989, 1.90947], [1.35222, 1.352128, 3.883494], [4.145706, 1.352296, 3.880686], [1.352025, 4.145704, 3.883503], [4.145511, 4.145872, 3.880695], [5.495855, 1.1e-05, 5.791564], [2.750742, 2.749011, 5.854719], [-0.0, 0.0, -0.0], [2.749, 2.749, -0.0], [-0.000134, 0.0, 3.882094], [2.748866, 2.749, 3.882094], [2.749143, -1.7e-05, 1.940863], [-0.000277, 2.748983, 1.941231], [2.748588, 1.7e-05, 5.823326], [9e-06, 2.749017, 5.822957]]}}], "superlattice": {"thicknesses_A": {"CaTiO₃": 20.8, "PbTi₀.₅Ge₀.₅O₃": 25.2}, "atoms_held": [1, 3, 6, 8, 11, 14, 17, 20, 23, 26, 29, 31, 34, 36, 39, 42, 45, 48, 51, 53, 56, 59, 63, 66, 70, 73, 76, 79, 82, 85, 89, 92, 95, 98, 102, 105, 108, 111, 115, 118], "structure_before_relaxing_A": {"symbols": ["O", "O", "O", "O", "O", "O", "O", "O", "O", "O", "O", "O", "O", "O", "O", "O", "O", "O", "O", "O", "O", "O", "O", "O", "O", "O", "O", "O", "O", "O", "O", "O", "O", "Ti", "Ti", "Ti", "Ti", "Ti", "Ti", "Ti", "Ti", "Ti", "Ti", "Ti", "Ca", "Ca", "Ca", "Ca", "Ca", "Ca", "Ca", "Ca", "Ca", "Ca", "Ca", "O", "O", "O", "O", "O", "O", "O", "O", "O", "O", "O", "O", "O", "O", "O", "O", "O", "O", "O", "O", "O", "O", "O", "O", "O", "O", "O", "O", "O", "O", "O", "O", "O", "O", "O", "O", "O", "O", "O", "Ti", "Ti", "Ti", "Ge", "Ge", "Ge", "Ge", "Ge", "Ge", "Ge", "Ti", "Ti", "Ti", "Pb", "Pb", "Pb", "Pb", "Pb", "Pb", "Pb", "Pb", "Pb", "Pb", "Pb", "Pb", "Pb"], "cell": [[5.498, 0.0, 0.0], [0.0, 5.498, 0.0], [-0.000874, 0.0, 45.987474]], "positions": [[1.183339, 1.566658, 45.677416], [1.184213, 1.566658, 7.2368], [1.184213, 1.566658, 14.783658], [3.933213, 1.182342, 7.856916], [3.933213, 1.182342, 15.403774], [1.563913, 4.315658, 45.677416], [1.564787, 4.315658, 7.2368], [1.564787, 4.315658, 14.783658], [4.313787, 3.931342, 7.856916], [4.313787, 3.931342, 15.403774], [0.433696, 0.103298, 1.886715], [0.433696, 0.103298, 9.433573], [0.433696, 0.103298, 16.980431], [2.315304, 2.852298, 1.886715], [2.315304, 2.852298, 9.433573], [2.315304, 2.852298, 16.980431], [1.184213, 1.566658, 4.083487], [1.184213, 1.566658, 11.630345], [1.184213, 1.566658, 19.177203], [3.933213, 1.182342, 3.463371], [3.933213, 1.182342, 11.010229], [3.933213, 1.182342, 18.557087], [1.564787, 4.315658, 4.083487], [1.564787, 4.315658, 11.630345], [1.564787, 4.315658, 19.177203], [4.313787, 3.931342, 3.463371], [4.313787, 3.931342, 11.010229], [4.313787, 3.931342, 18.557087], [5.064304, 5.394702, 5.660144], [5.064304, 5.394702, 13.207002], [3.182696, 2.645702, 5.660144], [3.182696, 2.645702, 13.207002], [3.182696, 2.645702, 20.75386], [0.0, 0.0, -0.0], [0.0, 0.0, 7.546858], [0.0, 0.0, 15.093716], [2.749, 2.749, 7.546858], [2.749, 2.749, 15.093716], [0.0, 0.0, 3.773429], [0.0, 0.0, 11.320287], [0.0, 0.0, 18.867145], [2.749, 2.749, 3.773429], [2.749, 2.749, 11.320287], [2.749, 2.749, 18.867145], [2.789923, 5.288319, 1.886715], [2.789923, 5.288319, 9.433573], [2.789923, 5.288319, 16.980431], [5.457077, 2.539319, 1.886715], [5.457077, 2.539319, 9.433573], [5.457077, 2.539319, 16.980431], [2.708077, 0.209681, 5.660144], [2.708077, 0.209681, 13.207002], [0.040923, 2.958681, 5.660144], [0.040923, 2.958681, 13.207002], [0.040923, 2.958681, 20.75386], [1.396773, 1.396704, 22.693498], [1.396504, 1.396704, 30.457687], [1.396235, 1.396704, 38.221876], [4.101287, 1.396872, 22.696306], [4.101018, 1.396872, 30.460495], [4.100749, 1.396872, 38.224684], [4.101354, 1.396872, 0.001399], [1.396579, 4.101128, 22.693508], [1.39631, 4.101128, 30.457697], [1.396041, 4.101128, 38.221886], [4.101093, 4.101296, 22.696315], [4.100824, 4.101296, 30.460504], [4.100555, 4.101296, 38.224693], [4.10116, 4.101296, 0.001408], [0.001809, 5.497989, 24.667531], [0.00154, 5.497989, 32.43172], [0.001271, 5.497989, 40.195909], [2.746922, 2.748989, 24.604377], [2.746653, 2.748989, 32.368566], [2.746384, 2.748989, 40.132755], [1.352153, 1.352128, 26.578401], [1.351884, 1.352128, 34.34259], [1.351615, 1.352128, 42.106779], [4.145639, 1.352296, 26.575593], [4.14537, 1.352296, 34.339782], [4.145101, 1.352296, 42.103971], [1.351958, 4.145704, 26.57841], [1.351689, 4.145704, 34.342599], [1.35142, 4.145704, 42.106788], [4.145444, 4.145872, 26.575602], [4.145175, 4.145872, 34.339791], [4.144906, 4.145872, 42.10398], [5.496057, 1.1e-05, 20.722282], [5.495788, 1.1e-05, 28.486471], [5.495519, 1.1e-05, 36.25066], [5.49525, 1.1e-05, 44.014849], [2.750675, 2.749011, 28.549626], [2.750406, 2.749011, 36.313815], [2.750137, 2.749011, 44.078004], [-6.7e-05, 0.0, 22.694907], [-0.000336, 0.0, 30.459096], [-0.000605, 0.0, 38.223285], [2.748933, 2.749, 22.694907], [2.748664, 2.749, 30.459096], [2.748395, 2.749, 38.223285], [2.749, 2.749, 0.0], [-0.000201, 0.0, 26.577001], [-0.00047, 0.0, 34.34119], [-0.000739, 0.0, 42.105379], [2.748799, 2.749, 26.577001], [2.74853, 2.749, 34.34119], [2.748261, 2.749, 42.105379], [2.749076, 5.497983, 24.63577], [2.748807, 5.497983, 32.399959], [2.748538, 5.497983, 40.164148], [-0.000344, 2.748983, 24.636138], [-0.000613, 2.748983, 32.400327], [5.497118, 2.748983, 40.164516], [2.74879, 1.7e-05, 20.754044], [2.748521, 1.7e-05, 28.518233], [2.748252, 1.7e-05, 36.282422], [2.747983, 1.7e-05, 44.046611], [-5.8e-05, 2.749017, 28.517864], [-0.000327, 2.749017, 36.282053], [-0.000596, 2.749017, 44.046242]]}, "structure_after_relaxing_A": {"symbols": ["O", "O", "O", "O", "O", "O", "O", "O", "O", "O", "O", "O", "O", "O", "O", "O", "O", "O", "O", "O", "O", "O", "O", "O", "O", "O", "O", "O", "O", "O", "O", "O", "O", "Ti", "Ti", "Ti", "Ti", "Ti", "Ti", "Ti", "Ti", "Ti", "Ti", "Ti", "Ca", "Ca", "Ca", "Ca", "Ca", "Ca", "Ca", "Ca", "Ca", "Ca", "Ca", "O", "O", "O", "O", "O", "O", "O", "O", "O", "O", "O", "O", "O", "O", "O", "O", "O", "O", "O", "O", "O", "O", "O", "O", "O", "O", "O", "O", "O", "O", "O", "O", "O", "O", "O", "O", "O", "O", "O", "Ti", "Ti", "Ti", "Ge", "Ge", "Ge", "Ge", "Ge", "Ge", "Ge", "Ti", "Ti", "Ti", "Pb", "Pb", "Pb", "Pb", "Pb", "Pb", "Pb", "Pb", "Pb", "Pb", "Pb", "Pb", "Pb"], "cell": [[5.498, 0.0, 0.0], [0.0, 5.498, 0.0], [-0.000874, 0.0, 45.987474]], "positions": [[1.320309, 1.461426, 45.862674], [1.184213, 1.566658, 7.2368], [1.136641, 1.572358, 14.774013], [3.933213, 1.182342, 7.856916], [3.872258, 1.157742, 15.391752], [1.440264, 4.162126, 45.86722], [1.564787, 4.315658, 7.2368], [1.547383, 4.340679, 14.798973], [4.313787, 3.931342, 7.856916], [4.301845, 3.895804, 15.413132], [0.334733, 0.042761, 1.883924], [0.433696, 0.103298, 9.433573], [0.392661, 0.145169, 16.971936], [2.396134, 2.797569, 1.867229], [2.315304, 2.852298, 9.433573], [2.325376, 2.829969, 16.979321], [1.128649, 1.556566, 4.050258], [1.184213, 1.566658, 11.630345], [1.11198, 1.660357, 19.129734], [3.894325, 1.103664, 3.498579], [3.933213, 1.182342, 11.010229], [3.898838, 1.216552, 18.58943], [1.613807, 4.307788, 4.053185], [1.564787, 4.315658, 11.630345], [1.553974, 4.347624, 19.00369], [4.352042, 3.853395, 3.494598], [4.313787, 3.931342, 11.010229], [4.316439, 3.969068, 18.603073], [5.065766, 5.372962, 5.662461], [5.064304, 5.394702, 13.207002], [3.173606, 2.62765, 5.655172], [3.182696, 2.645702, 13.207002], [3.033227, 2.813031, 20.813855], [0.022948, -0.046111, 0.022606], [-0.0, 0.0, 7.546858], [0.088369, 0.017614, 15.063428], [2.749, 2.749, 7.546858], [2.84675, 2.715403, 15.115757], [-0.043564, 0.107001, 3.792369], [0.0, 0.0, 11.320287], [0.004175, -0.110547, 18.833761], [2.789978, 2.858779, 3.766687], [2.749, 2.749, 11.320287], [2.674863, 2.62442, 18.86888], [2.734946, 5.400499, 1.827527], [2.789923, 5.288319, 9.433573], [2.788615, 5.238238, 16.985184], [5.504184, 2.632343, 1.822475], [5.457077, 2.539319, 9.433573], [5.471333, 2.526489, 17.015642], [2.699594, 0.240903, 5.646165], [2.708077, 0.209681, 13.207002], [0.046411, 2.986617, 5.646268], [0.040923, 2.958681, 13.207002], [-0.042731, 2.751274, 20.903654], [1.399382, 1.424564, 22.552009], [1.396504, 1.396704, 30.457687], [1.38453, 1.403319, 38.207043], [4.161684, 1.451694, 22.771432], [4.101018, 1.396872, 30.460495], [4.092258, 1.397053, 38.243558], [4.025845, 1.339678, 0.24535], [1.38154, 4.072154, 22.571405], [1.39631, 4.101128, 30.457697], [1.387934, 4.10293, 38.206468], [4.111496, 4.120143, 22.824416], [4.100824, 4.101296, 30.460504], [4.089665, 4.107537, 38.244229], [4.140261, 4.049363, 0.237579], [0.111712, 5.52262, 24.689518], [0.00154, 5.497989, 32.43172], [0.036003, 5.506153, 40.204169], [2.673392, 2.745077, 24.603223], [2.746653, 2.748989, 32.368566], [2.678929, 2.758407, 40.136923], [1.369538, 1.3577, 26.633056], [1.351884, 1.352128, 34.34259], [1.332297, 1.36605, 42.176495], [4.159225, 1.361425, 26.549647], [4.14537, 1.352296, 34.339782], [4.130183, 1.361598, 42.04638], [1.378543, 4.160265, 26.617695], [1.351689, 4.145704, 34.342599], [1.337601, 4.148311, 42.175831], [4.157852, 4.15294, 26.537281], [4.145175, 4.145872, 34.339791], [4.117142, 4.161091, 42.046323], [5.323225, -0.051388, 20.797804], [5.479152, 0.000963, 28.48861], [5.495519, 1.1e-05, 36.25066], [5.354167, 0.020282, 44.011152], [2.786455, 2.758552, 28.554075], [2.750406, 2.749011, 36.313815], [2.877184, 2.757799, 44.104705], [-0.031758, 0.00318, 22.698384], [-0.000336, 0.0, 30.459096], [0.012407, -0.002961, 38.226613], [2.74987, 2.744829, 22.687684], [2.748664, 2.749, 30.459096], [2.753173, 2.745809, 38.226667], [2.747739, 2.718942, 0.030617], [-0.00041, -0.000104, 26.580192], [-0.00047, 0.0, 34.34119], [0.003013, -0.009901, 42.118619], [2.717132, 2.739534, 26.580626], [2.74853, 2.749, 34.34119], [2.799331, 2.740001, 42.116015], [2.728186, 5.476544, 24.676273], [2.748807, 5.497983, 32.399959], [2.778934, 5.475102, 40.162192], [-0.039567, 2.741131, 24.643461], [-0.000613, 2.748983, 32.400327], [5.554997, 2.732117, 40.166853], [2.717438, -0.04787, 20.82141], [2.741628, -0.013733, 28.52795], [2.748252, 1.7e-05, 36.282422], [2.750997, -0.026956, 44.04166], [-0.03674, 2.743772, 28.524725], [-0.000327, 2.749017, 36.282053], [0.065153, 2.696707, 44.04051]]}}, "run_times": ["r²SCAN relaxation of a strained layer in the DFT code, 4 runs (20 atoms): 34 to 56 s each on 16 vCPUs (AMD EPYC).", "r²SCAN bands and permittivity of a strained layer in the DFT code, 2 runs (20 atoms): 66 to 90 s each on 16 vCPUs (AMD EPYC, Intel Xeon).", "r²SCAN, HSE06, dielectric-dependent hybrid and spin–orbit levels of a strained layer in the DFT code, 2 runs (20 atoms): 82 to 106 s each on 16 vCPUs (AMD EPYC).", "r²SCAN relaxation of the superlattice (120 atoms): 457 s on 16 vCPUs (AMD EPYC)."]}